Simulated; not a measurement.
{"formula": "Ba8Pd3Pt2", "space_group": "C2/m", "property": "plasma frequency and Fermi velocity", "method": {"name": "r²SCAN", "program": "The DFT code and BoltzTraP2 26.3.1", "known_error": "In our tests on 28 metals, its plasma frequencies missed the measured ones by 13% in the median and were mostly too high, most of all in the magnets Fe and FeSn, at 1.7 and 2.6 times the measured."}, "notes": ["BoltzTraP2 interpolated the bands from 743 irreducible k-points. The sums over the Fermi surface are at 300 K, without spin–orbit coupling. The plasma frequency is Drude's, unscreened. All electrons are taken to have one mean free path λ, which isn't calculated. Correlations that make electrons heavier are left out."], "structure": {"cell": {"a": 15.848, "b": 9.188, "c": 7.935, "beta": 109.54}, "sites": [["Ba", "4i", 0.1187, 0, 0.7395], ["Ba", "4i", 0.3751, 0, 0.2808], ["Ba", "8j", 0.128, 0.2375, 0.2679], ["Pd", "2a", 0, 0, 0], ["Pd", "4h", 0, 0.2526, 0.5], ["Pt", "4i", 0.2529, 0, 0.5143]], "relaxed_in": "r²SCAN", "starting_structure": "a calculated one from the Alexandria database"}, "values": {"plasma_frequency_eV": 2.15, "rms_fermi_velocity_1e5_m_per_s": 3.91, "resistivity_times_mean_free_path_1e-16_ohm_m2": 44.3, "lowest_plasma_frequency_eV": 1.77, "highest_plasma_frequency_eV": 2.32, "resistivity_times_mean_free_path_along_best_axis_1e-16_ohm_m2": 38.4, "resistivity_times_mean_free_path_along_worst_axis_1e-16_ohm_m2": 61.3}, "ground_state": {"method": "r²SCAN", "program": "dft", "energy_above_hull_meV_per_atom": 27, "magnetic_order": "none"}, "notes_on_the_results": {"notes": ["The plasma frequency is 2.32 eV along a, 2.30 along b and 1.77 normal to the ab plane, with a root mean square of 2.15. On their own k-mesh, these sums have 0.48 states per eV and atom at the Fermi level.", "The resistivity times λ is 38.4 × 10⁻¹⁶ Ω m² at 3° from a, 39.3 along b and 61.3 at 3° from the normal to the ab plane, with a harmonic mean of 44.3."]}, "run_times": {"this_property": ["r²SCAN single point with band energies, 7 runs (13 atoms, 105 k-points): from 20 s (bands at 42 k-points) to 74 s (bands at 743 k-points) on 16 vCPUs (AMD EPYC), summing to 5.0 min.", "BoltzTraP2, band interpolation and Boltzmann transport, 4 runs (13 atoms): from 2 s (6 bands, 42 irreducible k-points) to 4 s (7 bands, 743 irreducible k-points) on 4 vCPUs (AMD EPYC), summing to 12 s.", "Together these used 81 vCPU-minutes."]}}